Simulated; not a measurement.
{"material": "GaN with Sc on 50% of the cation sites, as a (0001) film at +3% biaxial strain", "series": ["GaN with n Sc on cation sites, in a cell of 48 formula units, as a film at +3% strain: the number n changes", "GaN with 24 Sc on cation sites, in a cell of 48 formula units, as a film: the strain changes"], "method": "Plane-wave PAW DFT in our DFT code, with static nuclei, in a neutral periodic cell of 48 formula units, Ga24Sc24N48. Structures were searched with the learned potential PET-MAD, which also proposed the steps, and relaxed on r²SCAN+rVV10's forces at the k-point (¼, ¼, ¼). Values in r²SCAN, PBEsol and LDA are each relaxed again in that functional, on its own lattice, and HSE06's are single points on the r²SCAN+rVV10 structures. Energies, gaps and charges are taken on four k-points that include Γ, after a search for lower electronic states, which also tries spin in the main method, and in the others if the gap is narrow. A gap is between the last filled and the first empty level there, a defect's included. The smooth cutoff is centred at 570 eV, or 510 eV in HSE06. The film is a bulk cell with no surfaces, whose plane is held at this strain from the same composition's stress-free wurtzite phase (positive is tensile). Its height is free. The cations are in one fixed quasi-random arrangement. Coordinations are Hoppe's effective ones, with their weighted bond lengths. The dopants' and vacancies' sites aren't searched again in the reversed state, so it can differ in energy. Uniform reversal is a climbing elastic band on which the columns of atoms along c are held in step. The atoms are otherwise free. A barrier is its top over the starting state. That top wasn't tested for a second unstable direction, so a lower way may lie beside it. The polarisation is half the charge that a reversal moves along c, by Berry phases. Those phases, and the images' and the reversed state's energies, are at (¼, ¼, ¼). The steepest slope is the field along c at which the band's own path would run downhill throughout. Nothing is relaxed in a field, so it only estimates the intrinsic coercive field. Real films switch by nuclei and moving walls, at lower fields. The free path holds no atoms, and its barrier depends on the cell's size. It was searched with PET-MAD, on which its way between the saddles rests. The other methods have only the saddle that is highest in the main one.", "known_errors": ["The checks against measurements give mean differences, for r²SCAN+rVV10 unless another method is named. Our marks were set beforehand. A value's is in brackets, and changes between compositions or stresses have to be within 50% of their size, with 80% going the right way.", "The polarisation, against the remanent one of AlScN, AlBN, AlYN, AlGdN, GaScN and ZnMgO films: 7% off on 15 values (mark 10%); the changes are 37% off; 6 of 6 go the right way. This met our marks.", "The steepest slope of a uniform reversal's energy against its polarisation, in stress-free cells, against alloy films' coercive fields: 4.0 times as large on 9 values (mark 50%). This missed our marks. In clamped AlScN it's 6 times. Films switch by nuclei and moving walls.", "That slope's relative changes, against those of coercive fields: the changes are 39% off; 12 of 14 go the right way. This met our marks.", "Barriers have no measured values. Other dopants weren't checked, nor the effects of vacancies.", "VASP's r²SCAN+rVV10 differs by 1% on 6 barriers (of 228 meV per formula unit on average).", "In undoped crystals, on 24 barriers (of 409 meV per formula unit on average), the differences from the RPA are 3% for r²SCAN+rVV10, 4% for r²SCAN, 8% for PBEsol, 4% for LDA and 2% for HSE06.", "The free path is searched twice, the second time harder, and the lower sound one is kept. ", "Our DFT code warns that the Berry phases' mesh is coarse, but 2×2×4 k-points changed 7 polarisations by 0.2% at most.", "Another quasi-random arrangement of the dopants changed 12 uniform barriers by 4% on average, and 19 meV per formula unit at most."], "starting_state": {"r²SCAN+rVV10": {"a_A": 3.484, "c_A": 4.814, "c_over_a": 1.382, "mean_u": 0.4293, "least_and_most_buckling_of_a_column_A": [0.18, 0.46], "volume_per_cation_site_A3": 25.31, "by_element": {"Ga": {"coordination": 3.9, "bond_A": 1.982, "bader_charge_e": 1.63}, "Sc": {"coordination": 4.2, "bond_A": 2.127, "bader_charge_e": 1.9}, "N": {"coordination": 4.0, "bond_A": 2.044, "bader_charge_e": -1.77}}, "mean_stress_in_the_plane_GPa": 4.9}, "gap_eV": {"r²SCAN+rVV10": 2.39, "HSE06": 3.19}}, "uniform_reversal": {"by the layered hexagonal structure": {"motion": "Each buckled layer flattens, and buckles the other way.", "barrier_meV_per_formula_unit": {"r²SCAN+rVV10": 60.4, "r²SCAN": 72.2, "PBEsol": 49.0, "LDA": 41.5, "HSE06": 67.4}, "polarisation_uC_per_cm2": {"r²SCAN+rVV10": 71.3, "r²SCAN": 75.6, "PBEsol": 70.2, "LDA": 66.1}, "steepest_slope_as_a_field_there_and_back_MV_per_cm": {"r²SCAN+rVV10": [8.1, 7.9], "r²SCAN": [8.9, 8.7], "PBEsol": [6.8, 6.7], "LDA": [6.4, 6.2]}, "reversed_state's_energy_meV_per_formula_unit": {"r²SCAN+rVV10": 2.1, "r²SCAN": 2.2, "PBEsol": 1.9, "LDA": 1.9}, "r²SCAN+rVV10": {"anions'_mean_travel_against_the_cations_A": 0.679, "effective_charge_of_an_anion_over_that_travel_e": -3.32, "images": {"charge_switched_uC_per_cm2": [0.0, 6.4, 14.7, 24.9, 37.8, 53.4, 71.8, 88.8, 104.1, 117.2, 127.5, 136.1, 142.6], "energy_meV_per_formula_unit": [0.0, 3.2, 12.5, 25.6, 40.6, 54.1, 60.1, 54.9, 42.4, 27.6, 14.7, 5.3, 2.1], "largest_force_left_eV_per_A": 0.03}}, "top": {"r²SCAN+rVV10": {"a_A": 3.484, "c_A": 4.55, "c_over_a": 1.306, "mean_u": 0.5002, "least_and_most_buckling_of_a_column_A": [-0.01, 0.01], "volume_per_cation_site_A3": 23.92, "by_element": {"Ga": {"coordination": 4.0, "bond_A": 1.994, "bader_charge_e": 1.66}, "Sc": {"coordination": 4.7, "bond_A": 2.124, "bader_charge_e": 1.89}, "N": {"coordination": 4.3, "bond_A": 2.056, "bader_charge_e": -1.77}}, "mean_stress_in_the_plane_GPa": -3.8}, "gap_eV": {"r²SCAN+rVV10": 1.73, "HSE06": 2.52}}}}, "lowest_free_path_found": {"search": "PET-MAD relaxed 10 paths, towards 1 reversed state. The one that was kept, by its r²SCAN+rVV10 top, began as the route by the layered hexagonal structure, taken as a moving front. It has 11 high summits in PET-MAD, of which r²SCAN+rVV10 refined 1.", "barrier_meV_per_formula_unit": {"r²SCAN+rVV10": 32.1, "r²SCAN": 35.2, "PBEsol": 28.5, "LDA": 25.3, "HSE06": 32.8}, "r²SCAN+rVV10": {"barrier_eV_per_cell": 1.54, "barrier_over_the_lowest_uniform_one": 0.53, "columns_at_the_top": {"under a fifth of the way": 7, "on their way": 7, "over four fifths of the way": 10}}, "top": {"r²SCAN+rVV10": {"a_A": 3.484, "c_A": 4.736, "c_over_a": 1.359, "mean_u": 0.507, "least_and_most_buckling_of_a_column_A": [-0.41, 0.41], "volume_per_cation_site_A3": 24.9, "by_element": {"Ga": {"coordination": 3.9, "bond_A": 1.976, "bader_charge_e": 1.64}, "Sc": {"coordination": 4.5, "bond_A": 2.134, "bader_charge_e": 1.9}, "N": {"coordination": 4.0, "bond_A": 2.045, "bader_charge_e": -1.77}}, "mean_stress_in_the_plane_GPa": 1.9}, "gap_eV": {"r²SCAN+rVV10": 1.88, "HSE06": 2.69}}}, "changes": {"from": "GaN with Sc on 50% of the cation sites, as a (0001) film at 0% biaxial strain", "the barrier to uniform reversal by the layered hexagonal structure, in meV per formula unit": {"r²SCAN+rVV10": -112.5, "r²SCAN": -116.5, "PBEsol": -108.8, "LDA": -104.8, "HSE06": -115.8, "methods_agree_on_the_sign": "yes"}, "the barrier on the lowest free path found, in meV per formula unit": {"r²SCAN+rVV10": -32.6, "r²SCAN": -29.4, "PBEsol": -31.8, "LDA": -33.9, "HSE06": -30.4, "methods_agree_on_the_sign": "yes"}, "the polarisation that reverses by the layered hexagonal structure, in μC/cm²": {"r²SCAN+rVV10": -29.4, "r²SCAN": -27.3, "PBEsol": -30.8, "LDA": -33.3, "methods_agree_on_the_sign": "yes"}}, "r²SCAN+rVV10_structure_at_the_top_by_the_layered_hexagonal_structure": {"cell_A": [[10.453, 0.0, 0.0], [0.0, 12.071, 0.0], [0.0, 0.0, 9.101]], "fractional_positions": {"Ga": "0.9984 0.0071 0.9774; 0.1611 0.2460 0.9816; 0.9966 0.0037 0.4836; 0.1616 0.2498 0.4827; 0.9931 0.1760 0.7286; 0.1572 0.4149 0.7298; 0.9981 0.6657 0.2293; 0.9914 0.4962 0.4790; 0.9952 0.6595 0.7312; 0.3377 0.1704 0.2338; 0.4956 0.4137 0.2351; 0.5060 0.2510 0.4867; 0.5070 0.9186 0.2303; 0.5070 0.9219 0.7343; 0.8337 0.2503 0.9869; 0.6750 0.0010 0.4835; 0.8331 0.2503 0.4811; 0.6717 0.1677 0.7341; 0.8334 0.4155 0.7309; 0.6674 0.4964 0.9837; 0.8343 0.9104 0.2328; 0.6704 0.4972 0.4829; 0.8338 0.7449 0.4821; 0.6746 0.6641 0.7322", "Sc": "0.9989 0.1627 0.2355; 0.1614 0.4096 0.2342; 0.9945 0.4942 0.9796; 0.1589 0.7532 0.9804; 0.1618 0.9227 0.2337; 0.1538 0.7486 0.4823; 0.1631 0.9252 0.7290; 0.3372 0.0051 0.9835; 0.5045 0.2525 0.9840; 0.3435 0.0070 0.4807; 0.3313 0.1755 0.7307; 0.5102 0.4179 0.7301; 0.3303 0.4936 0.9805; 0.5045 0.7496 0.9779; 0.3324 0.6669 0.2337; 0.3300 0.4925 0.4835; 0.5082 0.7545 0.4867; 0.3297 0.6665 0.7308; 0.6763 0.0014 0.9823; 0.6676 0.1643 0.2401; 0.8252 0.4164 0.2358; 0.8372 0.7480 0.9801; 0.6683 0.6626 0.2341; 0.8375 0.9178 0.7254", "N": "0.9865 0.9950 0.2349; 0.1752 0.2383 0.2388; 0.9962 0.1675 0.4828; 0.1516 0.4127 0.4773; 0.9982 0.0175 0.7268; 0.1519 0.2565 0.7258; 0.9967 0.1694 0.9817; 0.1613 0.4039 0.9886; 0.9942 0.5067 0.2277; 0.1569 0.7503 0.2331; 0.9877 0.6565 0.4835; 0.1620 0.9248 0.4812; 0.9968 0.4965 0.7303; 0.1534 0.7497 0.7295; 0.0002 0.6615 0.9777; 0.1600 0.9276 0.9820; 0.3466 0.0067 0.2331; 0.4950 0.2535 0.2333; 0.3363 0.1801 0.4881; 0.5093 0.4124 0.4887; 0.3424 0.0008 0.7303; 0.5131 0.2472 0.7385; 0.3252 0.1753 0.9748; 0.5073 0.4215 0.9752; 0.3357 0.4935 0.2344; 0.5009 0.7582 0.2339; 0.3315 0.6668 0.4836; 0.5161 0.9246 0.4867; 0.3226 0.4926 0.7306; 0.5114 0.7518 0.7319; 0.3303 0.6665 0.9797; 0.5057 0.9185 0.9784; 0.6728 0.9903 0.2327; 0.8340 0.2499 0.2393; 0.6693 0.1658 0.4844; 0.8314 0.4134 0.4841; 0.6677 0.0064 0.7333; 0.8303 0.2534 0.7289; 0.6775 0.1702 0.9914; 0.8228 0.4095 0.9835; 0.6514 0.4927 0.2380; 0.8409 0.7509 0.2310; 0.6749 0.6607 0.4792; 0.8360 0.9129 0.4828; 0.6802 0.5052 0.7289; 0.8350 0.7424 0.7311; 0.6699 0.6554 0.9887; 0.8471 0.9188 0.9736"}}, "run_times": ["one route's r²SCAN+rVV10 relaxations and elastic bands in our DFT code, with starts and steps from PET-MAD (96 atoms): 523 s on 8 vCPUs (AMD EPYC).", "a search for paths with PET-MAD, and its r²SCAN+rVV10 saddles in our DFT code, 2 runs (96 atoms): 3,388 to 7,987 s each on 16 vCPUs (AMD EPYC 9755, Intel Xeon).", "r²SCAN+rVV10 single points in our DFT code, with a search for lower electronic states and Bader charges (96 atoms): 411 s on 16 vCPUs (AMD EPYC).", "the phases, bands and saddle relaxed again in r²SCAN, in our DFT code, with steps from PET-MAD (96 atoms): 1,133 s on 8 vCPUs (Intel Xeon).", "r²SCAN single points in our DFT code, with a search for lower electronic states (96 atoms): 213 s on 16 vCPUs (Intel Xeon).", "the phases, bands and saddle relaxed again in PBEsol, in our DFT code, with steps from PET-MAD (96 atoms): 361 s on 8 vCPUs (AMD EPYC).", "PBEsol single points in our DFT code, with a search for lower electronic states (96 atoms): 52 s on 16 vCPUs (Intel Xeon).", "the phases, bands and saddle relaxed again in LDA, in our DFT code, with steps from PET-MAD (96 atoms): 798 s on 8 vCPUs (Intel Xeon).", "LDA single points in our DFT code, with a search for lower electronic states (96 atoms): 38 s on 16 vCPUs (AMD EPYC).", "HSE06 single points in our DFT code, with a search for lower electronic states (96 atoms): 33 s on one H100.", "r²SCAN+rVV10 single points in our DFT code, with a search for lower electronic states and Berry phases (96 atoms): 1,035 s on 16 vCPUs (Intel Xeon).", "r²SCAN single points in our DFT code, with a search for lower electronic states and Berry phases (96 atoms): 839 s on 16 vCPUs (Intel Xeon).", "PBEsol single points in our DFT code, with a search for lower electronic states and Berry phases (96 atoms): 104 s on 16 vCPUs (AMD EPYC).", "LDA single points in our DFT code, with a search for lower electronic states and Berry phases (96 atoms): 103 s on 16 vCPUs (Intel Xeon)."]}